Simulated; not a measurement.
{"material": "amorphous SiO₂/largely crystalline HfO₂ with an oxide layer of In, at 10.9×10¹⁴ cations/cm²", "family": "thinner and thicker dipole layers between amorphous silica and largely crystalline hafnia", "design": {"dopant": "In", "codopant": null, "share": 50, "cations": 12}, "added_cations_1e14_per_cm2": {"In": 10.88}, "method": "Learned potentials made this structure. NEP89 quenched the two films, and PET-MAD relaxed them, and then, with every mass set to 25 u, melted the middle of the stack at 5000 K, held it at 3200 K for 4.5 ps, cooled it to 1400 K in 9 ps and then to 100 K, and relaxed it. r²SCAN at 500 eV (PAW, Γ point, dipole correction) then relaxed it for up to 12 steps, towards 0.12 eV/Å. Atoms tagged 0 stayed where the potentials put them, and those tagged 2 moved as one body. The undoped stacks' and crystalline oxides' values were calculated beforehand in the DFT code, with the same PAW files. A threshold shift is the vacuum step of a blank, which is the same stack with a layer of HfO₂, less this stack's. The blank's layer has as many cations as this one. What HSE06 adds to the blank is taken from a blank with eight. No cell was tested for whether bonds still join the silica to the hafnia.", "check_against_measurements": "At this dose the method failed its check. With La, Al and Y, mean shifts from the blank were 0.37 V off, where predicting no shift gives 0.29, though the three came out in the measured order. From the stack with no layer, which wasn't the check's zero, they were 0.20 V off. The measured values were interpolated or scaled from other doses, and the other elements and quantities are unchecked at this one. No measured shift was compared for In.", "limits": "There is no silicon channel, gate metal or fixed charge, and the layer was put at the interface by hand. The potentials have no explicit long-range electrostatics. PET-MAD's energies favour large dipoles more than r²SCAN's do, so it probably exaggerates differences between layers. The slab's free faces can set its gap. The melt's height is fixed by an assumed volume for each oxide, which the added thickness mostly repeats.", "note": "This is one small glass. Its step scatters from glass to glass by 0.6 to 1.2 V, depending on the layer, so only the mean of many is a prediction. A state's shares are as the DFT code divides it among the atoms, and another division would give other shares.", "zero_of_the_shifts": "The blank only adds HfO₂ to HfO₂, which should shift nothing, yet its vacuum step lies 0.41 ± 0.05 V from that of the stack with no layer, for an unknown cause. So the zero of these shifts is unsure by about that much, and those from the blank were mostly more negative than the measured ones. This layer's mean shift is negative from the blank and positive from the stack with no layer, so the calculation doesn't show which way it moves a threshold.", "threshold_shift_of_all_cells_V": {"mean": -0.212, "standard_error": 0.07, "cells": 126, "mean_from_the_stack_with_no_layer": 0.197}, "r2SCAN": {"vacuum_step_hafnia_less_silica_eV": -2.148, "slab_gap_eV": 2.714, "highest_filled_state_shares": {"O": 0.96, "Si": 0.03, "Hf": 0.0, "In": 0.01}, "lowest_empty_state_shares": {"O": 0.57, "Si": 0.03, "Hf": 0.03, "In": 0.37}, "threshold_shift_V": 1.1, "largest_force_left_eV_per_angstrom": 0.07, "dopants": {"In": {"effective_coordination_number": 4.82, "oxygen_bond_angstrom": 2.131, "share_of_its_oxygens_on_Si": 0.49, "share_of_its_oxygens_on_Hf": 0.51}}, "Si_O_Si_bridges": 39, "oxygens_on_one_Si": 18, "O_O_bonds": 0}, "structure_from_the_learned_potentials": {"cell_angstrom": [10.5, 10.5, 30.0], "elements": "O O Si O O Si O O O O Si Si O Si O O Si Si Si O Si O O O Si Si O O O O Si Si O O O O Si O O O O O Si O Si Si O Si O O O O Si O O O O O O O O Si O Si Si Si O O Si O O O O O Hf O O O O O O Hf Hf Hf Hf O Hf Hf O O O O O O O Hf O Hf O O O O O O Hf O Hf Hf O O Hf O Hf O O O O O Hf Hf Hf O O Hf O O O Hf O O O Hf Hf O O Hf O O O O Hf Hf O O O In O In O In O O In O In In O O In In O In O In O O O O In O In O O O", "tags": "100111001101111001110010100101000110100000010100001100010110011111110101211221212111122111112222212112211222112221221111111122221112212212112222111111111111111111111111111111", "positions_angstrom": [[2.131, 5.73, 11.657], [4.109, 6.675, 7.245], [1.584, 4.051, 7.769], [0.22, 4.869, 13.886], [6.336, 5.838, 11.205], [2.562, 4.474, 10.748], [2.352, 7.379, 5.492], [8.678, 5.124, 7.386], [1.344, 7.642, 10.156], [8.797, 3.763, 9.473], [1.629, 8.667, 6.213], [9.585, 5.211, 12.745], [5.127, 5.558, 14.63], [1.848, 8.933, 9.362], [7.753, 9.486, 9.851], [1.655, 8.47, 7.839], [7.398, 9.168, 8.302], [1.359, 1.081, 10.584], [9.607, 2.323, 16.003], [2.376, 3.258, 11.792], [3.836, 0.393, 6.07], [2.869, 3.189, 7.301], [3.084, 6.384, 16.357], [0.127, 3.354, 7.604], [4.692, 6.359, 15.968], [7.943, 5.652, 6.022], [7.91, 9.407, 5.202], [3.391, 9.47, 9.595], [6.96, 10.434, 7.382], [0.911, 10.16, 9.92], [5.672, 6.67, 7.665], [6.789, 10.482, 5.761], [5.194, 10.15, 5.52], [2.766, 1.468, 9.88], [1.416, 0.941, 12.221], [5.534, 3.272, 6.427], [1.139, 6.977, 11.606], [0.074, 8.82, 5.725], [6.182, 8.06, 8.361], [6.534, 6.389, 6.334], [7.602, 4.289, 5.149], [2.514, 9.981, 5.818], [3.943, 3.288, 6.071], [5.703, 10.411, 14.89], [9.007, 8.393, 5.928], [6.219, 8.906, 14.821], [3.984, 0.674, 7.676], [2.973, 6.073, 6.239], [8.116, 2.613, 7.052], [3.692, 1.853, 5.317], [0.133, 2.102, 10.335], [1.697, 4.327, 9.382], [9.042, 3.619, 7.9], [3.614, 4.779, 5.417], [7.008, 1.477, 5.116], [4.07, 4.73, 10.305], [8.846, 6.849, 5.375], [9.296, 9.812, 13.282], [6.154, 3.299, 10.545], [8.65, 8.45, 7.526], [5.913, 5.393, 8.633], [3.93, 0.494, 9.262], [8.078, 1.63, 10.674], [9.212, 2.776, 10.651], [6.39, 1.713, 10.82], [5.662, 4.823, 10.162], [1.553, 7.972, 12.771], [5.388, 0.926, 9.79], [7.038, 2.917, 5.886], [8.763, 3.721, 15.98], [1.665, 5.462, 6.991], [6.306, 0.872, 12.185], [0.39, 5.985, 24.877], [2.917, 2.533, 16.844], [2.416, 4.191, 20.796], [8.031, 7.727, 22.868], [5.31, 0.731, 23.064], [6.573, 2.254, 20.546], [8.075, 2.475, 24.823], [3.84, 9.423, 21.013], [0.385, 2.486, 24.882], [4.598, 9.315, 18.976], [2.372, 7.678, 20.76], [1.484, 7.929, 16.993], [5.071, 5.984, 19.582], [0.383, 9.488, 24.884], [6.783, 4.226, 24.45], [7.597, 7.85, 20.791], [9.129, 9.442, 21.256], [4.06, 0.825, 19.217], [6.202, 9.863, 17.851], [6.572, 9.624, 20.714], [8.031, 4.224, 22.865], [8.075, 9.472, 24.829], [5.31, 4.231, 23.06], [1.533, 7.737, 24.455], [0.06, 0.733, 23.066], [2.565, 0.72, 20.738], [2.781, 7.742, 22.868], [3.896, 2.548, 21.156], [9.078, 0.714, 19.297], [8.031, 0.723, 22.87], [5.31, 7.734, 23.062], [9.117, 2.554, 21.21], [5.026, 2.624, 19.306], [0.058, 7.736, 23.068], [4.195, 2.482, 23.349], [6.781, 7.727, 24.453], [6.312, 4.363, 19.299], [1.122, 4.051, 19.154], [1.531, 0.736, 24.458], [8.08, 5.971, 24.823], [9.446, 2.48, 23.352], [8.191, 6.175, 17.005], [5.634, 2.479, 24.877], [2.826, 9.488, 24.828], [3.871, 5.924, 21.24], [1.332, 2.412, 21.023], [7.786, 4.291, 20.762], [10.352, 9.524, 19.471], [10.38, 2.421, 19.479], [0.051, 7.684, 15.536], [6.568, 6.055, 21.046], [7.783, 0.674, 20.828], [2.782, 4.234, 22.864], [2.831, 5.986, 24.818], [2.828, 2.489, 24.826], [9.448, 5.98, 23.351], [3.618, 7.463, 19.176], [8.804, 8.021, 19.142], [1.345, 5.939, 20.923], [9.444, 9.483, 23.355], [6.78, 0.726, 24.455], [6.113, 7.684, 19.176], [5.638, 5.98, 24.874], [4.198, 5.983, 23.346], [9.087, 5.949, 21.088], [0.06, 4.231, 23.066], [8.947, 4.086, 19.072], [1.327, 9.477, 20.923], [1.536, 4.234, 24.453], [4.194, 9.483, 23.353], [5.633, 9.479, 24.881], [2.781, 0.74, 22.871], [6.103, 2.549, 17.491], [9.703, 5.766, 15.615], [10.1, 6.363, 11.732], [7.238, 4.367, 17.35], [0.688, 5.818, 17.248], [1.847, 0.756, 16.994], [5.419, 5.728, 17.298], [1.22, 0.758, 19.14], [7.383, 8.01, 17.546], [0.062, 9.487, 17.436], [6.533, 0.859, 16.462], [7.697, 9.837, 11.904], [0.037, 2.228, 17.334], [9.437, 3.703, 12.01], [2.279, 4.391, 17.32], [6.354, 6.22, 13.15], [8.322, 5.68, 13.64], [10.324, 5.869, 19.298], [1.265, 10.072, 15.267], [9.597, 9.646, 15.472], [3.724, 4.292, 19.134], [6.472, 8.348, 13.299], [5.272, 7.898, 15.731], [0.987, 7.735, 19.041], [0.9, 9.767, 13.242], [7.669, 8.792, 15.644], [1.011, 2.949, 13.198], [2.959, 9.406, 17.566], [8.576, 1.031, 15.99], [0.086, 2.105, 14.737]]}, "structure_after_r2SCAN": {"cell_angstrom": [10.5, 10.5, 30.0], "elements": "O O Si O O Si O O O O Si Si O Si O O Si Si Si O Si O O O Si Si O O O O Si Si O O O O Si O O O O O Si O Si Si O Si O O O O Si O O O O O O O O Si O Si Si Si O O Si O O O O O Hf O O O O O O Hf Hf Hf Hf O Hf Hf O O O O O O O Hf O Hf O O O O O O Hf O Hf Hf O O Hf O Hf O O O O O Hf Hf Hf O O Hf O O O Hf O O O Hf Hf O O Hf O O O O Hf Hf O O O In O In O In O O In O In In O O In In O In O In O O O O In O In O O O", "tags": "100111001101111001110010100101000110100000010100001100010110011111110101211221212111122111112222212112211222112221221111111122221112212212112222111111111111111111111111111111", "positions_angstrom": [[2.387, 5.618, 11.652], [4.109, 6.675, 7.245], [1.584, 4.051, 7.769], [0.082, 4.742, 13.849], [6.062, 5.852, 11.138], [2.564, 4.309, 10.713], [2.352, 7.379, 5.492], [8.678, 5.124, 7.386], [1.572, 7.479, 10.125], [8.813, 3.703, 9.47], [1.629, 8.667, 6.213], [9.583, 5.086, 12.587], [4.798, 5.456, 14.397], [1.951, 8.832, 9.371], [7.76, 9.444, 9.84], [1.655, 8.47, 7.839], [7.398, 9.168, 8.302], [1.366, 0.968, 10.63], [9.11, 2.256, 15.702], [2.191, 3.12, 11.739], [3.836, 0.393, 6.07], [2.869, 3.189, 7.301], [2.597, 6.378, 15.987], [0.127, 3.354, 7.604], [4.214, 6.291, 15.664], [7.943, 5.652, 6.022], [7.91, 9.407, 5.202], [3.484, 9.402, 9.559], [6.96, 10.434, 7.382], [0.996, 9.981, 10.047], [5.672, 6.67, 7.665], [6.789, 10.482, 5.761], [5.194, 10.15, 5.52], [2.77, 1.358, 9.921], [1.314, 0.816, 12.27], [5.534, 3.272, 6.427], [1.307, 6.793, 11.555], [0.074, 8.82, 5.725], [6.182, 8.06, 8.361], [6.534, 6.389, 6.334], [7.602, 4.289, 5.149], [2.514, 9.981, 5.818], [3.943, 3.288, 6.071], [5.106, 10.332, 14.587], [9.007, 8.393, 5.928], [5.73, 8.871, 14.536], [3.984, 0.674, 7.676], [2.973, 6.073, 6.239], [8.116, 2.613, 7.052], [3.692, 1.853, 5.317], [0.117, 1.922, 10.247], [1.637, 4.313, 9.385], [9.042, 3.619, 7.9], [3.614, 4.779, 5.417], [7.008, 1.477, 5.116], [4.054, 4.321, 10.144], [8.846, 6.849, 5.375], [9.117, 9.672, 13.069], [6.282, 3.304, 10.555], [8.65, 8.45, 7.526], [5.913, 5.393, 8.633], [3.954, 0.45, 9.254], [8.067, 1.526, 10.614], [9.223, 2.637, 10.576], [6.409, 1.709, 10.802], [5.604, 4.734, 10.099], [1.567, 7.803, 12.758], [5.403, 0.923, 9.78], [7.038, 2.917, 5.886], [8.293, 3.668, 15.636], [1.665, 5.462, 6.991], [6.275, 0.906, 12.19], [-0.286, 5.922, 24.528], [2.392, 2.531, 16.533], [1.797, 4.152, 20.451], [7.354, 7.663, 22.52], [4.633, 0.668, 22.715], [5.938, 2.158, 20.166], [7.398, 2.411, 24.474], [3.229, 9.39, 20.72], [-0.292, 2.422, 24.534], [4.12, 9.283, 18.717], [1.784, 7.65, 20.403], [1.034, 7.973, 16.62], [4.484, 5.924, 19.238], [-0.294, 9.425, 24.535], [6.106, 4.162, 24.101], [7.011, 7.744, 20.439], [8.478, 9.362, 20.896], [3.501, 0.772, 18.902], [5.703, 9.832, 17.554], [5.932, 9.539, 20.316], [7.354, 4.16, 22.516], [7.398, 9.408, 24.48], [4.633, 4.168, 22.711], [0.856, 7.673, 24.106], [-0.617, 0.67, 22.718], [1.97, 0.679, 20.4], [2.104, 7.679, 22.519], [3.26, 2.515, 20.79], [8.488, 0.651, 18.976], [7.354, 0.66, 22.522], [4.633, 7.671, 22.713], [8.463, 2.497, 20.86], [4.416, 2.578, 18.908], [-0.619, 7.672, 22.719], [3.518, 2.418, 23.001], [6.104, 7.663, 24.104], [5.715, 4.285, 18.967], [0.509, 4.01, 18.827], [0.854, 0.672, 24.109], [7.403, 5.907, 24.475], [8.769, 2.417, 23.003], [7.572, 6.125, 16.526], [4.957, 2.416, 24.528], [2.149, 9.424, 24.479], [3.236, 5.848, 20.891], [0.7, 2.36, 20.695], [7.166, 4.215, 20.416], [9.771, 9.467, 19.147], [9.776, 2.374, 19.156], [-0.434, 7.648, 15.202], [5.944, 5.983, 20.719], [7.148, 0.599, 20.467], [2.105, 4.171, 22.515], [2.154, 5.923, 24.47], [2.152, 2.426, 24.477], [8.771, 5.917, 23.002], [3.112, 7.448, 18.88], [8.3, 7.842, 18.816], [0.723, 5.92, 20.561], [8.767, 9.42, 23.006], [6.103, 0.663, 24.106], [5.605, 7.583, 18.81], [4.961, 5.916, 24.525], [3.521, 5.919, 22.997], [8.454, 5.886, 20.764], [-0.617, 4.167, 22.717], [8.338, 4.059, 18.716], [0.714, 9.439, 20.616], [0.859, 4.17, 24.104], [3.517, 9.42, 23.004], [4.956, 9.416, 24.532], [2.104, 0.677, 22.522], [5.558, 2.496, 17.135], [9.256, 5.721, 15.346], [10.284, 6.126, 11.572], [6.708, 4.302, 17.009], [0.183, 5.825, 16.961], [1.38, 0.73, 16.731], [4.852, 5.646, 17.025], [0.646, 0.707, 18.814], [6.873, 7.954, 17.204], [-0.54, 9.448, 17.129], [6.02, 0.796, 16.119], [7.466, 9.735, 11.821], [-0.506, 2.182, 17.06], [9.444, 3.542, 11.945], [1.711, 4.378, 17.01], [6.174, 6.147, 13.067], [8.236, 5.658, 13.31], [9.736, 5.88, 18.961], [0.974, 9.821, 15.154], [9.142, 9.619, 15.184], [3.115, 4.259, 18.774], [6.142, 8.29, 13.059], [4.84, 7.816, 15.443], [0.487, 7.748, 18.689], [0.713, 9.545, 13.098], [7.17, 8.868, 15.372], [0.867, 2.801, 13.195], [2.465, 9.397, 17.331], [8.056, 0.994, 15.655], [-0.32, 1.903, 14.533]]}, "run_times": ["melt and quench of 2 cells with the learned potential PET-MAD, 64 runs (174 atoms): 3,226 to 5,689 s each on 4 vCPUs (AMD EPYC, Intel Xeon).", "r²SCAN relaxation, 127 runs (174 atoms): 132 to 1,174 s each on 16 vCPUs (AMD EPYC, Intel Xeon).", "HSE06 single point, 4 runs (174 atoms): 539 to 1,012 s each on 16 vCPUs (AMD EPYC, Intel Xeon)."]}